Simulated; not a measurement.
{"fragment": "SiBr4", "formula": "SiBr4", "face": "TiSi(210)", "about": "Part of a network of reactions for the thermal atomic layer deposition of TiSi on itself. The slab was cut from the crystal at rev-vdW-DF2's lattice (a = 6.520, b = 3.632, c = 4.994 Å), and is 8.2 Å thick, with its lowest 56% of atoms held and Si outermost. In rev-vdW-DF2 it had the lowest surface energy of 38 endings of 9 low-index faces that aren't polar, each in its smallest cell, at chemical potentials midway between those of the film's equilibria with its two neighbouring solids. In rev-vdW-DF2's tests of this slab with Cl, CO and an adatom, a finer k-mesh than the energies' moved an energy of adsorption by up to 0.005 eV (0.3%), a wider cell (where the site was the same) by 0.006 eV (0.4%), and more held layers by 0.03 eV (1.6%), where the percentages are of those energies' mean size.", "method": "Plane-wave PAW DFT. rev-vdW-DF2 made the structures and vibrations, from starts that learned potentials proposed, and r²SCAN+rVV10, optB88-vdW and RPBE are single points on those structures. optB88-vdW is close kin to rev-vdW-DF2, so their agreement shows little, and RPBE has no dispersion, so it binds large fragments too weakly. A star marks what is adsorbed. Each fragment is alone in its cell on a clean face, where a film that grows is crowded and rough. Energies are electronic, with no zero-point energy unless they say so. The slab is Ti32Si32, with its lowest 36 atoms held, in a cell of 0.97 nm² by 27.5 Å, with a dipole correction. Its k-mesh is 2×2 shifted for structures and 3×3 shifted for energies, which are extrapolated from a Gaussian smearing of 0.2 eV. Each energy had a search for lower electronic states. rev-vdW-DF2's also tested for a magnet, and the other methods have spin only where it found one. Free molecules and solids were relaxed in rev-vdW-DF2 too, in cells and meshes of their own, and each method has one cutoff for them and the slab. Atoms count as bonded within 1.22 times the sum of their covalent radii plus 0.1 Å, and hollows of different stacking aren't told apart. Wavenumbers are with the slab held still, so by the reduced mass the stretch of a bond to one of its atoms is too low, by up to about half where that atom is much the lighter.", "search": "The learned potential PET-MAD relaxed 112 starts, which were made by bringing the free molecule down onto the face, so a form that lies behind a barrier isn't among them. It then tried 96 changes to the lowest. Another learned potential relaxed 144 more starts. DFT relaxed 5 of the proposed structures.", "known_errors": ["Against 9 binding energies of H, O and small molecules on Ru, Rh and Ir, derived from measurements, the mean absolute error was 0.33 eV (29% of the mean size) in rev-vdW-DF2, 0.49 (43%) in r²SCAN+rVV10, 0.33 (29%) in optB88-vdW and 0.29 (25%) in RPBE. In rev-vdW-DF2, all of them were too strong. RPBE's error is mostly that of NH₃ and two alkanes, which it binds too weakly or not at all. In rev-vdW-DF2, 7 differences between them of over 0.2 eV (0.61 on average) were 25% off, and 100% had the right sign. So rev-vdW-DF2 missed our pass mark (0.2 eV and 25%, with differences under 50% off and 85% right in sign). Trends between faces are barely tested. No measured case had a halogen, a precursor or a large ligand, or was on Mo or a compound.", "A random 75 early fragments were searched again, about three times as hard and from another seed. In rev-vdW-DF2 that found a state over 0.1 eV lower (3% of a mean formation energy) in 6 of them, by at most 0.8 eV. The larger ones among them had had about 50 to 65 starts on PET-MAD, where later ones have 112."], "adsorption_energy_eV": {"reaction": "SiBr4(g) → SiBr4*", "rev-vdW-DF2": -0.78, "r²SCAN+rVV10": -0.76, "optB88-vdW": -0.88, "RPBE": 0.19, "range": "1.07 eV, 164% of their mean size (0.12 eV without RPBE)", "signs": "differ, but only by RPBE's"}, "formation_energy_eV": {"reaction": "4 HBr(g) + SiH4(g) → SiBr4* + 4 H2(g)", "rev-vdW-DF2": -3.78, "r²SCAN+rVV10": -3.89, "optB88-vdW": -3.97, "RPBE": -2.45, "range": "1.52 eV, 43% of their mean size (0.19 eV without RPBE)", "signs": "agree"}, "desorption": {"about": "Whole, by detailed balance with an ideal gas, assuming that every collision sticks with no barrier, on 15 sites a nm². It may react sooner. The adsorbate's atoms vibrate harmonically on a rigid slab, with imaginary modes and those under 50 cm⁻¹ raised to that, which understates the entropy of what is loosely bound.", "°C": [200, 300, 400], "rev-vdW-DF2_zero_point_change_on_adsorbing_eV": 0.01, "free_energy_of_adsorption_at_10_Pa_eV": {"rev-vdW-DF2": [0.48, 0.73, 0.98], "r²SCAN+rVV10": [0.51, 0.76, 1.0], "optB88-vdW": [0.38, 0.63, 0.88]}, "log10_rate_constant_per_s": {"rev-vdW-DF2": [8.8, 10.0, 10.9], "r²SCAN+rVV10": [9.0, 10.2, 11.1], "optB88-vdW": [7.7, 9.2, 10.1], "range": [1.3, 1.0, 1.0]}, "unbound_at_this_structure_or_too_weakly_bound_for_a_rate_in": ["RPBE"]}, "in_rev-vdW-DF2": {"bonded": "Br to 1 Ti", "bonds_to_the_slab_Å": {"Br4–Ti(s)": [2.76]}, "own_bonds_Å": {"Br1–Si2": 2.21, "Si2–Br3": 2.23, "Si2–Br4": 2.29, "Si2–Br5": 2.22}, "bader_charge_e": -0.15, "bader_charges_e": {"Br1": -0.62, "Si2": 2.34, "Br3": -0.64, "Br4": -0.62, "Br5": -0.61}, "work_function_eV": {"clean": 4.59, "with_it": 4.24}, "d_band_centre_of_the_bonded_atoms_when_clean_eV": 0.99, "largest_move_of_a_slab_atom_Å": 0.09, "wavenumbers_cm-1": "14 19 20 33 38 51 80 96 113 119 133 195 401 452 462", "poses_and_their_eV_above_it_on_the_structures_mesh": [["Br to 1 Ti", 0.0], ["Br to 1 Ti (×2)", 0.02], ["Br to 1 Ti", 0.03]], "structure_Å": "Br1 0.00 0.00 3.75; Si2 -0.66 -2.11 3.62; Br3 0.88 -3.37 2.61; Br4 -2.59 -2.25 2.39; Br5 -1.11 -2.89 5.65; Ti(s) -2.22 -1.99 -0.32"}, "run_times": ["a search for a fragment's poses with the learned potential PET-MAD (69 atoms): 524 s on 16 vCPUs (Intel Xeon).", "relaxations with a learned potential, and not DFT (69 atoms): 15 s on one shared H100.", "rev-vdW-DF2 relaxation of a slab, 6 runs (64 to 69 atoms): 33 to 273 s each on 16 vCPUs (AMD EPYC, Intel Xeon).", "rev-vdW-DF2 single point on a slab, with a search for lower electronic states, 4 runs (64 to 69 atoms): 33 to 312 s each on 16 vCPUs (AMD EPYC, Intel Xeon).", "r²SCAN+rVV10 single point on a slab, with a search for lower electronic states, 2 runs (64 to 69 atoms): 89 to 155 s each on 16 vCPUs (AMD EPYC).", "optB88-vdW single point on a slab, with a search for lower electronic states, 2 runs (64 to 69 atoms): 43 to 51 s each on 16 vCPUs (Intel Xeon).", "RPBE single point on a slab, with a search for lower electronic states, 2 runs (64 to 69 atoms): 33 to 55 s each on 16 vCPUs (AMD EPYC, Intel Xeon).", "rev-vdW-DF2 force constants of an adsorbate by finite differences in the DFT code (69 atoms): 650 s on 16 vCPUs (Intel Xeon)."]}